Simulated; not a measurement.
{"material": "Cu(001) on NbB(111) (CrB structure)", "family": "metal films on borides", "design": {"metal": "Cu(001)", "substrate": "NbB(111)"}, "interface": "Cu(001) on NbB(111) (CrB structure)", "metal_structure": "fcc", "model": "A clean film on a clean face, at 0 K. It is strained to a common cell with at least six of its atoms to a layer, and never to a smaller one or a multiple of that, even where the two lattices match, so it usually meets the face at many different sites. The work of adhesion is the work to part them, or twice the metal's surface energy if that is less. The contact angle follows from it by the Young–Dupré equation.", "method": "r²SCAN+rVV10 with PAW at 450 eV, in the DFT code. The learned potential PET-MAD searched for the face's reconstruction and the film's placing, and DFT relaxed the lowest that it found, with the ceramic's lower half held and the film's outer layers rigid. There is no dipole correction. Each material's crystal and surface energy, and an insulator's band edges, were calculated once beforehand, and aren't among this design's timed runs.", "check_against_measurements": {"summary": "The work of adhesion was compared with published wetting, mostly read at second hand (Samsonov 1973, Passerone 2006 and 2007, and others). Nearly all is of liquid drops, whose works were divided by 0.78, the median ratio of the liquids' measured tensions to the calculated surface energies. On 18 pairs, changes were 1.21 J/m² off, against 1.36 for predicting none. All 18 were calculated to wet fully, though 13 were measured at over 90°, perhaps on oxidised faces. Each value is then twice the metal's surface energy, whatever the substrate. With one disputed pair, Cu on TiB₂, the method is no better than predicting no change. The height is unchecked. Those pairs are all on TiB₂, ZrB₂ and HfB₂, so the other borides are unchecked, as are films of Sb, Bi and compounds.", "properties": {"work of adhesion": {"bar": "missed, with an error in a change of 1.21 J/m² where at most 0.45 was allowed, and 55% of signs right where 80% were needed", "least_change_taken_as_resolved": "1.3 J/m²"}}}, "caution": "Some of these results are doubtful; see the notes after them.", "work_of_adhesion_J_per_m2": 3.59, "work_to_part_J_per_m2": 3.59, "work_to_part_before_sides_relax_J_per_m2": 4.43, "work_to_part_by_PET_MAD_J_per_m2": 3.13, "given_back_as_sides_relax_J_per_m2": {"film": 0.75, "ceramic": 0.09}, "contact_angle_degrees": 39, "metal_surface_energy_J_per_m2": 2.02, "ceramic_surface_energy_mean_of_both_faces_J_per_m2": 3.44, "first_layer_above_highest_ceramic_atom_angstrom": 1.67, "first_layer_to_nearest_ceramic_atom": {"Cu–B": {"least_angstrom": 2.06, "mean_angstrom": 2.34, "film_atoms": 13, "film_atoms_near_the_least": 10, "near_means_within_angstrom": 0.35}, "Cu–Nb": {"least_angstrom": 2.47, "mean_angstrom": 2.67, "film_atoms": 13, "film_atoms_near_the_least": 12, "near_means_within_angstrom": 0.35}}, "in_the_top_angstrom_of_a_cell_of_the_bare_face": "2 B and 2 Nb", "area_angstrom2": 82.4, "film_principal_strains": [0.0277, -0.0272], "angle_as_laid_between_film_shortest_in_plane_bond_and_face_shortest_repeat_degrees": 7.7, "k_mesh": [5, 2, 1], "crystals": ["NbB is indexed in Cmcm, with a = 3.293 Å, b = 8.729 Å, c = 3.163 Å, as DFT relaxed it. It started from the Crystallography Open Database's entry 1511254, which PET-MAD relaxed first."], "structure_relaxed_by_PET_MAD": {"cell_angstrom": [[-3.503, 4.416, 0.0], [-11.655, -8.831, 0.0], [0.0, 0.0, 25.647]], "elements": ["B", "B", "B", "B", "Nb", "Nb", "Nb", "Nb", "Nb", "Nb", "Nb", "Nb", "B", "B", "B", "B", "B", "B", "B", "B", "Nb", "Nb", "Nb", "Nb", "Nb", "Nb", "Nb", "Nb", "B", "B", "B", "B", "B", "B", "B", "B", "Nb", "Nb", "Nb", "Nb", "Nb", "Nb", "Nb", "Nb", "B", "B", "B", "B", "B", "B", "B", "B", "Nb", "Nb", "Nb", "Nb", "Nb", "Nb", "Nb", "Nb", "B", "B", "B", "B", "Cu", "Cu", "Cu", "Cu", "Cu", "Cu", "Cu", "Cu", "Cu", "Cu", "Cu", "Cu", "Cu", "Cu", "Cu", "Cu", "Cu", "Cu", "Cu", "Cu", "Cu", "Cu", "Cu", "Cu", "Cu", "Cu", "Cu", "Cu", "Cu", "Cu", "Cu", "Cu", "Cu", "Cu", "Cu", "Cu", "Cu", "Cu", "Cu", "Cu", "Cu", "Cu", "Cu", "Cu", "Cu", "Cu", "Cu", "Cu", "Cu", "Cu", "Cu", "Cu"], "positions_angstrom": [[-9.255, -0.478, 5.5], [-10.417, -4.894, 5.5], [-3.428, 3.938, 5.5], [-4.59, -0.478, 5.5], [-5.82, -2.523, 5.596], [-10.485, -2.523, 5.596], [-11.647, -6.939, 5.596], [-4.657, 1.892, 5.596], [-8.124, -4.263, 6.088], [-12.788, -4.263, 6.088], [-2.296, 0.152, 6.088], [-6.961, 0.152, 6.088], [-8.265, -1.874, 6.096], [-9.428, -6.29, 6.096], [-2.438, 2.542, 6.096], [-3.6, -1.874, 6.096], [-9.235, -2.763, 7.583], [-10.397, -7.179, 7.583], [-3.408, 1.652, 7.583], [-4.57, -2.763, 7.583], [-9.355, -0.367, 7.799], [-10.517, -4.783, 7.799], [-3.527, 4.048, 7.799], [-4.69, -0.367, 7.799], [-6.98, -2.128, 8.24], [-11.645, -2.128, 8.24], [-12.807, -6.543, 8.24], [-5.818, 2.288, 8.24], [-8.271, -4.148, 8.431], [-12.936, -4.148, 8.431], [-2.444, 0.267, 8.431], [-7.109, 0.267, 8.431], [-8.059, -0.636, 9.837], [-9.217, -5.046, 9.852], [-13.878, -5.04, 9.83], [-3.389, -0.632, 9.808], [-9.356, -2.654, 10.043], [-10.512, -7.059, 10.028], [-3.526, 1.769, 10.006], [-4.696, -2.658, 10.017], [-6.97, -4.419, 10.489], [-11.631, -4.408, 10.478], [-1.136, 0.009, 10.428], [-5.799, -0.008, 10.455], [-7.096, -2.022, 10.674], [-11.754, -2.013, 10.701], [-12.93, -6.415, 10.664], [-5.929, 2.394, 10.634], [-8.049, -2.908, 12.075], [-12.715, -2.904, 12.058], [-2.228, 1.515, 12.028], [-6.858, 1.512, 11.986], [-8.166, -0.533, 12.234], [-9.356, -4.952, 12.269], [-14.056, -4.937, 12.212], [-3.492, -0.54, 12.149], [-5.832, -2.273, 12.682], [-10.476, -2.28, 12.741], [-11.665, -6.707, 12.683], [-4.642, 2.135, 12.632], [-7.063, -4.292, 12.858], [-11.754, -4.299, 12.831], [-1.263, 0.12, 12.719], [-5.868, 0.128, 12.805], [-17.656, -3.1, 14.194], [-15.705, -4.723, 14.623], [-16.763, -0.856, 14.684], [-19.529, -4.926, 14.511], [-18.825, -7.195, 14.051], [-20.198, -2.68, 15.08], [-20.853, -8.743, 14.554], [-21.917, -5.073, 14.649], [-25.736, -8.834, 14.621], [-23.241, -9.567, 14.704], [-23.335, -7.127, 14.251], [-26.598, -11.188, 15.142], [-27.912, -7.289, 14.218], [-18.685, -1.847, 16.571], [-16.617, -3.047, 16.581], [-14.229, -4.008, 16.611], [-22.126, -3.348, 16.513], [-19.837, -4.336, 16.741], [-17.629, -5.31, 16.397], [-23.139, -5.735, 16.529], [-20.807, -6.699, 16.22], [-26.176, -6.999, 16.336], [-24.02, -8.042, 16.51], [-21.808, -9.045, 16.677], [-27.137, -9.348, 16.662], [-24.852, -10.388, 16.523], [-18.173, -3.634, 18.367], [-15.929, -4.653, 18.367], [-17.188, -1.257, 18.367], [-21.401, -4.993, 18.367], [-19.158, -6.012, 18.367], [-20.417, -2.615, 18.367], [-22.386, -7.371, 18.367], [-23.645, -3.974, 18.367], [-25.614, -8.729, 18.367], [-23.371, -9.748, 18.367], [-24.63, -6.352, 18.367], [-26.599, -11.107, 18.367], [-27.858, -7.71, 18.367], [-18.802, -1.936, 20.147], [-16.559, -2.955, 20.147], [-14.315, -3.974, 20.147], [-22.031, -3.295, 20.147], [-19.787, -4.314, 20.147], [-17.543, -5.332, 20.147], [-23.016, -5.672, 20.147], [-20.772, -6.691, 20.147], [-26.244, -7.031, 20.147], [-24.0, -8.05, 20.147], [-21.756, -9.069, 20.147], [-27.229, -9.408, 20.147], [-24.985, -10.428, 20.147]]}, "structure_relaxed_by_DFT": {"cell_angstrom": [[-3.503, 4.416, 0.0], [-11.655, -8.831, 0.0], [0.0, 0.0, 25.647]], "elements": ["B", "B", "B", "B", "Nb", "Nb", "Nb", "Nb", "Nb", "Nb", "Nb", "Nb", "B", "B", "B", "B", "B", "B", "B", "B", "Nb", "Nb", "Nb", "Nb", "Nb", "Nb", "Nb", "Nb", "B", "B", "B", "B", "B", "B", "B", "B", "Nb", "Nb", "Nb", "Nb", "Nb", "Nb", "Nb", "Nb", "B", "B", "B", "B", "B", "B", "B", "B", "Nb", "Nb", "Nb", "Nb", "Nb", "Nb", "Nb", "Nb", "B", "B", "B", "B", "Cu", "Cu", "Cu", "Cu", "Cu", "Cu", "Cu", "Cu", "Cu", "Cu", "Cu", "Cu", "Cu", "Cu", "Cu", "Cu", "Cu", "Cu", "Cu", "Cu", "Cu", "Cu", "Cu", "Cu", "Cu", "Cu", "Cu", "Cu", "Cu", "Cu", "Cu", "Cu", "Cu", "Cu", "Cu", "Cu", "Cu", "Cu", "Cu", "Cu", "Cu", "Cu", "Cu", "Cu", "Cu", "Cu", "Cu", "Cu", "Cu", "Cu", "Cu", "Cu"], "positions_angstrom": [[-9.255, -0.478, 5.5], [-10.417, -4.894, 5.5], [-3.428, 3.938, 5.5], [-4.59, -0.478, 5.5], [-5.82, -2.523, 5.596], [-10.485, -2.523, 5.596], [-11.647, -6.939, 5.596], [-4.657, 1.892, 5.596], [-8.124, -4.263, 6.088], [-12.788, -4.263, 6.088], [-2.296, 0.152, 6.088], [-6.961, 0.152, 6.088], [-8.265, -1.874, 6.096], [-9.428, -6.29, 6.096], [-2.438, 2.542, 6.096], [-3.6, -1.874, 6.096], [-9.235, -2.763, 7.583], [-10.397, -7.179, 7.583], [-3.408, 1.652, 7.583], [-4.57, -2.763, 7.583], [-9.355, -0.367, 7.799], [-10.517, -4.783, 7.799], [-3.527, 4.048, 7.799], [-4.69, -0.367, 7.799], [-6.98, -2.128, 8.24], [-11.645, -2.128, 8.24], [-12.807, -6.543, 8.24], [-5.818, 2.288, 8.24], [-8.271, -4.148, 8.431], [-12.936, -4.148, 8.431], [-2.444, 0.267, 8.431], [-7.109, 0.267, 8.431], [-8.065, -0.631, 9.815], [-9.226, -5.039, 9.835], [-13.891, -5.033, 9.807], [-3.396, -0.623, 9.779], [-9.362, -2.645, 10.026], [-10.522, -7.05, 10.01], [-3.537, 1.778, 9.985], [-4.701, -2.649, 10.002], [-6.986, -4.4, 10.48], [-11.651, -4.389, 10.467], [-1.154, 0.03, 10.41], [-5.815, 0.015, 10.452], [-7.101, -2.009, 10.645], [-11.767, -2.003, 10.672], [-12.949, -6.402, 10.637], [-5.943, 2.408, 10.607], [-8.061, -2.902, 12.057], [-12.732, -2.894, 12.042], [-2.248, 1.534, 11.999], [-6.877, 1.529, 11.968], [-8.17, -0.522, 12.188], [-9.364, -4.94, 12.234], [-14.061, -4.913, 12.174], [-3.508, -0.509, 12.106], [-5.828, -2.248, 12.646], [-10.478, -2.262, 12.696], [-11.684, -6.683, 12.642], [-4.656, 2.176, 12.604], [-7.062, -4.274, 12.852], [-11.762, -4.273, 12.823], [-1.289, 0.144, 12.71], [-5.881, 0.165, 12.814], [-17.674, -3.098, 14.159], [-15.703, -4.689, 14.584], [-16.791, -0.87, 14.656], [-19.532, -4.935, 14.467], [-18.829, -7.168, 14.02], [-20.185, -2.714, 15.039], [-20.848, -8.732, 14.513], [-21.922, -5.032, 14.61], [-25.741, -8.814, 14.592], [-23.256, -9.548, 14.658], [-23.329, -7.108, 14.206], [-26.595, -11.162, 15.096], [-27.927, -7.301, 14.194], [-18.67, -1.841, 16.487], [-16.616, -3.047, 16.505], [-14.234, -3.991, 16.544], [-22.12, -3.327, 16.466], [-19.817, -4.342, 16.681], [-17.61, -5.316, 16.325], [-23.134, -5.727, 16.467], [-20.814, -6.703, 16.15], [-26.184, -6.992, 16.292], [-24.023, -8.028, 16.44], [-21.811, -9.048, 16.61], [-27.149, -9.34, 16.602], [-24.856, -10.384, 16.46], [-18.17, -3.632, 18.278], [-15.926, -4.651, 18.278], [-17.185, -1.254, 18.278], [-21.398, -4.991, 18.278], [-19.155, -6.01, 18.278], [-20.414, -2.613, 18.278], [-22.383, -7.368, 18.278], [-23.642, -3.972, 18.278], [-25.612, -8.727, 18.278], [-23.368, -9.746, 18.278], [-24.627, -6.35, 18.278], [-26.596, -11.105, 18.278], [-27.855, -7.708, 18.278], [-18.8, -1.934, 20.059], [-16.556, -2.953, 20.059], [-14.312, -3.972, 20.059], [-22.028, -3.292, 20.059], [-19.784, -4.311, 20.059], [-17.54, -5.33, 20.059], [-23.013, -5.67, 20.059], [-20.769, -6.689, 20.059], [-26.241, -7.029, 20.059], [-23.997, -8.048, 20.059], [-21.754, -9.067, 20.059], [-27.226, -9.406, 20.059], [-24.982, -10.425, 20.059]]}, "notes_on_the_results": {"warnings": ["The first layer's atoms have moved sideways against one another by 0.9 Å in rms, so that layer has turned or rearranged under the rest of the film, and the results are for that structure. In PET-MAD this placing takes 3.13 J/m² to part, against a median of 3.02 for all 16."]}, "run_times": ["search of a film's placings with PET-MAD (116 atoms): 84 s on 16 vCPUs (Intel Xeon).", "r²SCAN+rVV10 relaxation of a slab, 6 runs (52 to 116 atoms): 54 to 3,053 s each on 16 vCPUs (AMD EPYC, Intel Xeon)."]}